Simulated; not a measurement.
{"material": "amorphous Nb₀.₅Zr₀.₅O₁.₃₇N₀.₅₉ on monolayer WSe₂", "family": "amorphous insulators on monolayer channels", "design": {"channel": "WSe2", "host": "Nb", "guest": "Zr", "share": 0.5, "nitrogen": 0.3}, "what": "one cell of amorphous Nb₀.₅Zr₀.₅O₁.₃₇N₀.₅₉", "formula": "Nb17Zr17N19O48", "method": "Quenched from the melt with the learned potential PET-MAD, which also gave the vibrations, and relaxed with its cell in r²SCAN (our DFT code). The gap with vibrations is from one snapshot, so its difference from the gap at rest is noisy. A gap is at Γ. It passes over one filled level for every 20 anions, and up to as many empty ones that are spread over fewer than ten atoms. The optical permittivity is from r²SCAN in VASP.", "check_against_measurements": {"summary": "This method failed its check, against 20 barriers for holes by photoemission on MoS₂ and WS₂ of one or more layers. A change of insulator was 1.31 eV off (root mean square), where 0.5 was allowed and predicting no change gives 1.28. The values were 1.0 eV off, and the worst, one each of TiO₂ and ZnO, 2.5 eV. Three changes of channel on silica were 0.95 eV off, against 0.57. Six conduction edges by internal photoemission were from 0.4 eV too low to 1.4 eV too high. These figures are from before hydrogen was tethered to the anions in the melt. The channel's gap, which the barrier for electrons subtracts, is unchecked, as are the density, the permittivity and the bonds.", "properties": {}}, "caveats": ["By our own rule, a cell is partly crystallised if its cations' strongest Bragg peak is over half a perfect crystal's. Glassy ones have 0.15 to 0.4 of it, and some lie between.", "The hybrid's gaps of these glasses can miss those of real films by about 2 eV either way. Silica's is 9.9 eV against a measured 8.9 (Afanas'ev and Stesmans, 2000)."], "quench_ps": 14.1, "partly_crystallised": false, "gap_ev": {"r2scan": 2.588, "hse06": 3.388, "dielectric_dependent_pbe0": 3.48, "dielectric_dependent_pbe0_with_vibrations": 3.357}, "cations": {"Nb": {"anions_around": 5.765, "median_bond_angstrom": 2.028}, "Zr": {"anions_around": 7.059, "median_bond_angstrom": 2.186}}, "largest_force_left_ev_angstrom": 0.017, "structure_from_learned_potential": {"lattice_angstrom": [[10.963, 0.0, 0.0], [0.0, 10.963, 0.0], [0.0, 0.0, 10.963]], "sites_fractional": [["Nb", 0.4021, 0.4844, 0.6949], ["Zr", 0.1115, 0.1055, 0.8071], ["Zr", 0.8297, 0.1866, 0.984], ["N", 0.9454, 0.6833, 0.3739], ["Zr", 0.6632, 0.2767, 0.7104], ["O", 0.6483, 0.6195, 0.3398], ["N", 0.8377, 0.9908, 0.5936], ["Zr", 0.9368, 0.8791, 0.706], ["O", 0.6999, 0.0402, 0.0285], ["O", 0.2792, 0.9248, 0.1864], ["O", 0.0663, 0.0109, 0.6517], ["Nb", 0.2675, 0.0053, 0.3609], ["O", 0.0196, 0.2417, 0.6806], ["N", 0.6506, 0.3323, 0.3718], ["N", 0.9735, 0.6219, 0.1306], ["Zr", 0.3811, 0.801, 0.0903], ["O", 0.8007, 0.2413, 0.5347], ["Zr", 0.8635, 0.4569, 0.0707], ["Nb", 0.3268, 0.538, 0.232], ["Nb", 0.5558, 0.4846, 0.4007], ["O", 0.9128, 0.0613, 0.1109], ["O", 0.0197, 0.5075, 0.6791], ["O", 0.4324, 0.6141, 0.1138], ["O", 0.7491, 0.8727, 0.8043], ["O", 0.5631, 0.4068, 0.8163], ["O", 0.0102, 0.2346, 0.9069], ["O", 0.3443, 0.1241, 0.2678], ["O", 0.6204, 0.9652, 0.4502], ["Nb", 0.9936, 0.1743, 0.2596], ["O", 0.3018, 0.7444, 0.9124], ["Zr", 0.5519, 0.0475, 0.9266], ["Zr", 0.5468, 0.5607, 0.947], ["Nb", 0.4116, 0.7979, 0.7978], ["O", 0.0971, 0.0692, 0.3766], ["O", 0.384, 0.8736, 0.4222], ["N", 0.5558, 0.4917, 0.5789], ["Nb", 0.678, 0.1373, 0.4242], ["Nb", 0.0879, 0.635, 0.0044], ["O", 0.2201, 0.4386, 0.1361], ["Nb", 0.9578, 0.6342, 0.5635], ["O", 0.5184, 0.8393, 0.2042], ["N", 0.4932, 0.6411, 0.7657], ["Nb", 0.8352, 0.3767, 0.4022], ["O", 0.8268, 0.5052, 0.505], ["O", 0.2124, 0.6872, 0.1295], ["N", 0.6016, 0.7666, 0.5788], ["O", 0.2804, 0.0679, 0.7662], ["Zr", 0.2824, 0.7271, 0.4918], ["Zr", 0.6584, 0.948, 0.6332], ["O", 0.1643, 0.8336, 0.3894], ["N", 0.0124, 0.7681, 0.9179], ["N", 0.5586, 0.7753, 0.9579], ["O", 0.3681, 0.3161, 0.6652], ["O", 0.1461, 0.1775, 0.1542], ["Zr", 0.9615, 0.1208, 0.533], ["O", 0.1996, 0.5993, 0.3488], ["O", 0.5046, 0.4043, 0.0466], ["Zr", 0.8022, 0.6758, 0.2334], ["Nb", 0.0802, 0.7238, 0.2788], ["N", 0.4328, 0.4139, 0.2915], ["N", 0.4675, 0.1762, 0.0463], ["O", 0.8276, 0.3679, 0.9147], ["O", 0.423, 0.6432, 0.385], ["N", 0.2523, 0.2446, 0.9464], ["O", 0.5081, 0.956, 0.757], ["O", 0.1496, 0.0019, 0.9769], ["O", 0.4005, 0.9547, 0.9784], ["Zr", 0.5631, 0.2747, 0.1893], ["N", 0.9893, 0.2925, 0.3874], ["Nb", 0.6546, 0.6312, 0.6594], ["Nb", 0.725, 0.7668, 0.9387], ["O", 0.7217, 0.2917, 0.1003], ["Nb", 0.4196, 0.3068, 0.9236], ["N", 0.0412, 0.4712, 0.9431], ["Nb", 0.0053, 0.916, 0.0138], ["O", 0.8076, 0.3959, 0.7026], ["O", 0.8141, 0.8265, 0.0824], ["O", 0.7124, 0.6187, 0.8404], ["Zr", 0.2994, 0.0883, 0.0847], ["O", 0.2934, 0.5664, 0.6006], ["O", 0.7395, 0.8324, 0.3047], ["Zr", 0.4001, 0.1319, 0.6506], ["O", 0.4993, 0.1901, 0.8146], ["O", 0.0363, 0.8624, 0.1765], ["O", 0.3228, 0.8066, 0.6568], ["N", 0.8352, 0.7086, 0.6461], ["O", 0.3088, 0.0886, 0.5032], ["N", 0.8433, 0.0974, 0.3436], ["N", 0.9616, 0.305, 0.1311], ["Nb", 0.1199, 0.3259, 0.0408], ["O", 0.068, 0.7569, 0.6056], ["N", 0.6153, 0.1089, 0.2619], ["Nb", 0.9568, 0.3809, 0.7768], ["O", 0.3547, 0.476, 0.8709], ["O", 0.8258, 0.4772, 0.2579], ["N", 0.5883, 0.142, 0.5939], ["Zr", 0.5578, 0.8002, 0.375], ["O", 0.9465, 0.0039, 0.8619], ["O", 0.7165, 0.5963, 0.0669], ["Zr", 0.7527, 0.9878, 0.2039], ["O", 0.7286, 0.1566, 0.8267]]}, "structure_after_r2scan": {"lattice_angstrom": [[10.907, -0.049, 0.185], [-0.049, 10.98, 0.054], [0.185, 0.054, 10.948]], "sites_fractional": [["Nb", 0.4021, 0.4851, 0.6954], ["Zr", 0.1112, 0.1028, 0.8076], ["Zr", 0.8281, 0.1909, 0.9903], ["N", 0.9494, 0.6814, 0.3723], ["Zr", 0.6666, 0.2716, 0.7095], ["O", 0.644, 0.6179, 0.3269], ["N", 0.8409, 0.9875, 0.5969], ["Zr", 0.9396, 0.8773, 0.7083], ["O", 0.698, 0.0422, 0.0321], ["O", 0.2781, 0.9245, 0.1888], ["O", 0.068, 0.0084, 0.6504], ["Nb", 0.2663, 0.0091, 0.3637], ["O", 0.0191, 0.2367, 0.6799], ["N", 0.6489, 0.3355, 0.3712], ["N", 0.9783, 0.6264, 0.1244], ["Zr", 0.3862, 0.8027, 0.0946], ["O", 0.7947, 0.244, 0.5357], ["Zr", 0.8678, 0.4624, 0.0687], ["Nb", 0.3197, 0.5372, 0.2353], ["Nb", 0.5484, 0.4887, 0.399], ["O", 0.9096, 0.0662, 0.1131], ["O", 0.0243, 0.5004, 0.668], ["O", 0.4326, 0.6149, 0.1186], ["O", 0.7545, 0.8654, 0.8047], ["O", 0.5626, 0.402, 0.8117], ["O", 0.0137, 0.2363, 0.9068], ["O", 0.3418, 0.1259, 0.2631], ["O", 0.6184, 0.9639, 0.4478], ["Nb", 0.9892, 0.1762, 0.2593], ["O", 0.3001, 0.738, 0.9196], ["Zr", 0.5567, 0.0459, 0.9248], ["Zr", 0.538, 0.557, 0.9439], ["Nb", 0.4135, 0.7934, 0.8009], ["O", 0.0936, 0.076, 0.3796], ["O", 0.38, 0.8748, 0.4231], ["N", 0.5525, 0.4888, 0.5777], ["Nb", 0.6752, 0.1425, 0.4214], ["Nb", 0.0992, 0.6354, 0.0006], ["O", 0.2185, 0.4418, 0.133], ["Nb", 0.9621, 0.6314, 0.5587], ["O", 0.5253, 0.8485, 0.2038], ["N", 0.4936, 0.6401, 0.7613], ["Nb", 0.8262, 0.3857, 0.4078], ["O", 0.8079, 0.5173, 0.5128], ["O", 0.2148, 0.6909, 0.1367], ["N", 0.6142, 0.7587, 0.5713], ["O", 0.2804, 0.0596, 0.7638], ["Zr", 0.2732, 0.7308, 0.5023], ["Zr", 0.6602, 0.9428, 0.6264], ["O", 0.1606, 0.8418, 0.3911], ["N", 0.0221, 0.7694, 0.9136], ["N", 0.5559, 0.772, 0.9579], ["O", 0.3601, 0.3151, 0.6787], ["O", 0.1453, 0.1817, 0.154], ["Zr", 0.9612, 0.1215, 0.5337], ["O", 0.1983, 0.6042, 0.354], ["O", 0.5029, 0.4018, 0.0454], ["Zr", 0.8074, 0.6774, 0.2333], ["Nb", 0.086, 0.7362, 0.2779], ["N", 0.4257, 0.4146, 0.2964], ["N", 0.4682, 0.1743, 0.0435], ["O", 0.8325, 0.3709, 0.9161], ["O", 0.4225, 0.6447, 0.3922], ["N", 0.254, 0.2413, 0.9417], ["O", 0.5173, 0.9455, 0.7611], ["O", 0.1452, 0.0036, 0.9785], ["O", 0.3992, 0.953, 0.9769], ["Zr", 0.5551, 0.2752, 0.1895], ["N", 0.9776, 0.2955, 0.384], ["Nb", 0.6632, 0.6251, 0.6533], ["Nb", 0.7233, 0.7587, 0.9399], ["O", 0.7199, 0.2961, 0.1036], ["Nb", 0.4218, 0.3024, 0.9203], ["N", 0.0481, 0.4743, 0.9379], ["Nb", 0.9987, 0.9115, 0.0118], ["O", 0.8124, 0.3914, 0.7034], ["O", 0.8148, 0.8303, 0.0761], ["O", 0.707, 0.6131, 0.8365], ["Zr", 0.296, 0.0859, 0.0821], ["O", 0.2922, 0.5666, 0.606], ["O", 0.7433, 0.8298, 0.307], ["Zr", 0.3977, 0.1362, 0.6492], ["O", 0.4998, 0.183, 0.8109], ["O", 0.0279, 0.8689, 0.1799], ["O", 0.3267, 0.8075, 0.6607], ["N", 0.8454, 0.7082, 0.6491], ["O", 0.3088, 0.0947, 0.5015], ["N", 0.8383, 0.0931, 0.3464], ["N", 0.9612, 0.307, 0.1287], ["Nb", 0.1214, 0.3264, 0.0378], ["O", 0.0843, 0.7456, 0.5956], ["N", 0.6103, 0.1125, 0.264], ["Nb", 0.9607, 0.3791, 0.7749], ["O", 0.3604, 0.4775, 0.8783], ["O", 0.8309, 0.4799, 0.2596], ["N", 0.5883, 0.1368, 0.5935], ["Zr", 0.555, 0.7984, 0.3752], ["O", 0.9453, 0.002, 0.8639], ["O", 0.7253, 0.6009, 0.0636], ["Zr", 0.7462, 0.9866, 0.2059], ["O", 0.7307, 0.1581, 0.831]]}, "run_times": ["r²SCAN and HSE06 on the channel in our DFT code, 2 runs (3 to 12 atoms): 24 to 45 s each on 16 vCPUs (AMD EPYC, Intel Xeon).", "melt, quench and vibrations of the glass with PET-MAD, 6 runs (101 atoms): 1,471 to 3,587 s each on 4 vCPUs (AMD EPYC).", "r²SCAN relaxation of the glass in our DFT code, 6 runs (101 atoms): 143 to 1,300 s each on 16 vCPUs (AMD EPYC, Intel Xeon).", "levels of the glass in our DFT code, once with HSE06 and twice with dielectric-dependent PBE0, 6 runs (101 atoms): 214 to 503 s each on 16 vCPUs (AMD EPYC, Intel Xeon).", "melt and quench of the film with PET-MAD, 16 runs (130 atoms): 1,926 to 2,687 s each on 4 vCPUs (AMD EPYC).", "relaxation of the sheet on the film with PET-MAD and D3, 16 runs (166 atoms): 415 to 777 s each on 4 vCPUs (AMD EPYC).", "r²SCAN+rVV10 relaxation of the stack in our DFT code, 16 runs (166 atoms): 71 to 178 s each on 16 vCPUs (AMD EPYC, Intel Xeon)."]}